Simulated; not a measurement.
{"material": "amorphous SiO₂/largely crystalline HfO₂ with an oxide layer of Be, at 3.6×10¹⁴ cations/cm²", "family": "thinner and thicker dipole layers between amorphous silica and largely crystalline hafnia", "design": {"dopant": "Be", "codopant": null, "share": 50, "cations": 4}, "added_cations_1e14_per_cm2": {"Be": 3.63}, "method": "Learned potentials made this structure. NEP89 quenched the two films, and PET-MAD relaxed them, and then, with every mass set to 25 u, melted the middle of the stack at 5000 K, held it at 3200 K for 4.5 ps, cooled it to 1400 K in 9 ps and then to 100 K, and relaxed it. r²SCAN at 500 eV (PAW, Γ point, dipole correction) then relaxed it for up to 12 steps, towards 0.12 eV/Å. Atoms tagged 0 stayed where the potentials put them, and those tagged 2 moved as one body. The undoped stacks' and crystalline oxides' values were calculated beforehand in the DFT code, with the same PAW files. A threshold shift is the vacuum step of a blank, which is the same stack with a layer of HfO₂, less this stack's. The blank's layer has as many cations as this one. What HSE06 adds to the blank is taken from a blank with eight. No cell was tested for whether bonds still join the silica to the hafnia.", "check_against_measurements": "At this dose the method failed its check. With La, Al and Y, mean shifts from the blank were 0.165 V off, where predicting no shift gives 0.166, though the three came out in the measured order. From the stack with no layer, which wasn't the check's zero, they were 0.05 V off. The measured values were interpolated or scaled from other doses, and the other elements and quantities are unchecked at this one. No measured shift was compared for Be.", "limits": "There is no silicon channel, gate metal or fixed charge, and the layer was put at the interface by hand. The potentials have no explicit long-range electrostatics. PET-MAD's energies favour large dipoles more than r²SCAN's do, so it probably exaggerates differences between layers. The slab's free faces can set its gap. The melt's height is fixed by an assumed volume for each oxide, which the added thickness mostly repeats.", "note": "This is one small glass. Its step scatters from glass to glass by 0.6 to 1.2 V, depending on the layer, so only the mean of many is a prediction. A state's shares are as the DFT code divides it among the atoms, and another division would give other shares.", "zero_of_the_shifts": "The blank only adds HfO₂ to HfO₂, which should shift nothing, yet its vacuum step lies 0.21 ± 0.05 V from that of the stack with no layer, for an unknown cause. So the zero of these shifts is unsure by about that much, and those from the blank were mostly more negative than the measured ones.", "threshold_shift_of_all_cells_V": {"mean": 0.007, "standard_error": 0.064, "cells": 128, "mean_from_the_stack_with_no_layer": 0.22}, "r2SCAN": {"vacuum_step_hafnia_less_silica_eV": -2.286, "slab_gap_eV": 3.897, "highest_filled_state_shares": {"O": 0.94, "Si": 0.03, "Hf": 0.01, "Be": 0.02}, "lowest_empty_state_shares": {"O": 0.4, "Si": 0.0, "Hf": 0.6, "Be": 0.0}, "threshold_shift_V": 0.744, "largest_force_left_eV_per_angstrom": 0.026, "dopants": {"Be": {"effective_coordination_number": 3.08, "oxygen_bond_angstrom": 1.561, "share_of_its_oxygens_on_Si": 0.46, "share_of_its_oxygens_on_Hf": 0.85}}, "Si_O_Si_bridges": 37, "oxygens_on_one_Si": 22, "O_O_bonds": 0}, "structure_from_the_learned_potentials": {"cell_angstrom": [10.5, 10.5, 27.0], "elements": "O Si Si Si O O O Si O O O O O O O Si O O Si Si O O Si O O Si O O Si O Si O Si O Si O O O Si O O O O O Si Si O O O Si O O O O Si O O Si O O O O O Si O Si O Si Si Si O O O O O Hf O Hf O O Hf Hf Hf Hf Hf O O O Hf O O O O Hf O Hf O O O O O O O O O O O O O Hf O Hf Hf O Hf Hf O O O O Hf Hf O O O Hf O O Hf O Hf Hf Hf O O O Hf O O O O Hf O O O Be O O Be Be Be O", "tags": "11101010011010101100010010001110100001111110111101101010100001010011101011112111111121212122222122121222122212212221111121112221112222112212212111111111", "positions_angstrom": [[0.242, 4.249, 13.789], [7.376, 9.297, 10.431], [0.972, 5.623, 13.263], [6.634, 8.382, 7.457], [4.142, 1.143, 12.009], [3.826, 2.789, 8.771], [8.654, 10.328, 10.34], [9.465, 2.589, 8.224], [0.504, 2.255, 7.76], [7.759, 7.814, 10.916], [0.173, 8.163, 10.688], [0.215, 10.23, 7.718], [1.82, 1.149, 13.146], [9.564, 5.928, 6.037], [5.554, 8.262, 14.462], [0.152, 10.073, 6.082], [0.24, 9.513, 12.813], [5.592, 2.958, 10.656], [8.408, 1.641, 5.788], [4.251, 2.934, 7.232], [5.741, 6.997, 7.458], [3.53, 7.025, 12.042], [5.97, 5.375, 7.379], [7.142, 5.053, 6.316], [7.581, 4.844, 12.374], [5.689, 0.572, 6.05], [8.088, 7.968, 6.913], [10.138, 7.206, 8.347], [9.718, 1.036, 10.541], [1.815, 5.148, 11.972], [4.964, 3.955, 9.583], [8.391, 1.663, 7.422], [2.947, 0.147, 12.475], [6.766, 9.087, 8.899], [2.854, 0.858, 6.095], [1.548, 0.157, 5.423], [4.211, 0.313, 5.38], [0.734, 0.798, 9.914], [0.326, 6.874, 9.765], [8.464, 2.619, 14.414], [4.035, 5.069, 10.292], [8.463, 4.996, 14.996], [2.017, 6.256, 14.358], [4.683, 4.481, 6.932], [9.551, 3.808, 14.768], [5.311, 0.87, 15.93], [8.232, 9.678, 16.364], [9.195, 2.366, 9.795], [3.076, 2.492, 6.17], [5.191, 2.346, 12.088], [1.928, 6.483, 9.76], [6.43, 4.784, 8.815], [10.292, 6.763, 13.123], [9.149, 4.119, 7.828], [6.64, 7.108, 14.646], [2.651, 0.53, 7.705], [10.211, 3.032, 16.054], [9.586, 7.378, 6.814], [9.504, 0.503, 5.389], [8.792, 3.213, 5.389], [6.974, 1.133, 5.199], [5.604, 0.431, 14.381], [6.045, 9.573, 6.544], [6.68, 0.208, 13.12], [5.433, 1.809, 7.086], [8.686, 4.574, 6.334], [9.9, 1.389, 12.117], [0.308, 0.631, 13.217], [2.863, 5.966, 10.999], [1.196, 0.878, 8.339], [6.683, 1.807, 12.623], [10.424, 8.464, 5.917], [8.297, 4.912, 17.651], [1.617, 2.249, 18.093], [3.219, 7.768, 15.991], [9.462, 8.754, 14.205], [10.392, 1.134, 19.986], [1.792, 6.266, 16.462], [5.104, 2.794, 18.258], [6.109, 3.994, 15.912], [3.318, 3.281, 17.476], [10.234, 4.101, 17.764], [3.523, 8.904, 17.595], [6.958, 8.578, 17.541], [6.892, 4.913, 21.374], [3.3, 9.578, 13.66], [5.144, 8.865, 21.739], [3.633, 4.932, 16.275], [5.144, 7.497, 20.269], [7.28, 7.029, 16.18], [3.388, 3.662, 19.789], [6.892, 6.38, 19.98], [10.396, 3.662, 19.792], [10.392, 4.911, 21.377], [3.39, 1.133, 19.983], [8.809, 1.121, 16.067], [5.139, 3.615, 21.739], [1.645, 8.861, 21.74], [5.174, 7.737, 18.157], [10.391, 6.381, 19.984], [6.766, 1.546, 16.445], [1.644, 3.614, 21.751], [1.641, 0.804, 21.801], [8.642, 0.808, 21.8], [3.999, 1.807, 16.163], [8.638, 6.059, 21.798], [6.899, 3.66, 19.791], [5.143, 0.806, 21.793], [8.669, 2.392, 18.046], [5.143, 2.246, 20.268], [6.9, 8.91, 19.785], [8.68, 6.367, 11.827], [1.642, 7.496, 20.266], [1.641, 6.058, 21.798], [8.643, 7.498, 20.266], [3.699, 7.728, 13.917], [1.698, 4.711, 17.751], [2.369, 9.76, 11.291], [10.194, 0.435, 17.379], [0.121, 8.257, 15.732], [10.392, 10.158, 21.372], [10.449, 8.949, 17.58], [1.936, 10.093, 17.557], [8.036, 10.183, 13.775], [3.394, 6.382, 19.984], [6.894, 10.161, 21.37], [10.394, 8.91, 19.785], [4.945, 3.484, 13.193], [6.931, 3.377, 17.639], [8.736, 7.886, 18.197], [1.641, 2.249, 20.275], [8.644, 2.25, 20.273], [3.391, 10.158, 21.37], [8.647, 3.616, 21.75], [5.188, 10.016, 16.918], [10.285, 5.798, 16.55], [3.391, 4.91, 21.375], [6.896, 1.132, 19.981], [6.429, 9.915, 11.682], [5.144, 6.058, 21.801], [8.646, 8.864, 21.742], [6.82, 3.861, 13.86], [3.391, 8.91, 19.784], [1.628, 7.61, 18.067], [5.682, 5.792, 14.369], [8.586, 5.84, 16.38], [10.229, 0.48, 14.715], [7.937, 7.412, 13.715], [1.152, 0.883, 17.598], [4.984, 4.968, 15.559], [1.033, 9.089, 11.439], [9.911, 5.713, 10.461]]}, "structure_after_r2SCAN": {"cell_angstrom": [10.5, 10.5, 27.0], "elements": "O Si Si Si O O O Si O O O O O O O Si O O Si Si O O Si O O Si O O Si O Si O Si O Si O O O Si O O O O O Si Si O O O Si O O O O Si O O Si O O O O O Si O Si O Si Si Si O O O O O Hf O Hf O O Hf Hf Hf Hf Hf O O O Hf O O O O Hf O Hf O O O O O O O O O O O O O Hf O Hf Hf O Hf Hf O O O O Hf Hf O O O Hf O O Hf O Hf Hf Hf O O O Hf O O O O Hf O O O Be O O Be Be Be O", "tags": "11101010011010101100010010001110100001111110111101101010100001010011101011112111111121212122222122121222122212212221111121112221112222112212212111111111", "positions_angstrom": [[0.639, 4.028, 13.631], [7.537, 9.141, 10.357], [1.281, 5.448, 13.127], [6.634, 8.382, 7.457], [4.466, 0.966, 11.929], [3.826, 2.789, 8.771], [8.79, 10.211, 10.306], [9.465, 2.589, 8.224], [0.504, 2.255, 7.76], [7.989, 7.64, 10.728], [0.426, 8.006, 10.623], [0.215, 10.23, 7.718], [2.094, 1.014, 12.946], [9.564, 5.928, 6.037], [5.879, 7.976, 14.268], [0.152, 10.073, 6.082], [0.564, 9.36, 12.658], [5.769, 2.836, 10.557], [8.408, 1.641, 5.788], [4.251, 2.934, 7.232], [5.741, 6.997, 7.458], [3.695, 6.996, 11.866], [5.97, 5.375, 7.379], [7.142, 5.053, 6.316], [7.978, 4.624, 12.23], [5.689, 0.572, 6.05], [8.088, 7.968, 6.913], [10.138, 7.206, 8.347], [9.806, 0.955, 10.522], [2.041, 5.045, 11.777], [5.078, 3.867, 9.549], [8.391, 1.663, 7.422], [3.233, -0.003, 12.319], [6.766, 9.087, 8.899], [2.854, 0.858, 6.095], [1.548, 0.157, 5.423], [4.211, 0.313, 5.38], [0.828, 0.742, 9.917], [0.519, 6.77, 9.627], [8.881, 2.361, 14.334], [4.228, 5.01, 10.261], [8.917, 4.743, 14.863], [2.377, 6.037, 14.197], [4.683, 4.481, 6.932], [9.992, 3.543, 14.637], [5.774, 0.583, 15.835], [8.664, 9.405, 16.19], [9.243, 2.285, 9.797], [3.076, 2.492, 6.17], [5.52, 2.158, 11.994], [2.128, 6.399, 9.551], [6.43, 4.784, 8.815], [10.601, 6.58, 13.008], [9.149, 4.119, 7.828], [7.008, 6.868, 14.489], [2.651, 0.53, 7.705], [10.709, 2.775, 15.896], [9.586, 7.378, 6.814], [9.504, 0.503, 5.389], [8.792, 3.213, 5.389], [6.974, 1.133, 5.199], [6.003, 0.179, 14.281], [6.045, 9.573, 6.544], [7.038, -0.014, 13.011], [5.433, 1.809, 7.086], [8.686, 4.574, 6.334], [10.079, 1.246, 12.096], [0.597, 0.465, 13.074], [3.036, 5.925, 10.829], [1.196, 0.878, 8.339], [7.032, 1.58, 12.463], [10.424, 8.464, 5.917], [8.79, 4.63, 17.505], [2.136, 1.906, 17.941], [3.672, 7.47, 15.836], [9.845, 8.525, 14.071], [10.918, 0.786, 19.829], [2.301, 5.928, 16.3], [5.61, 2.494, 18.118], [6.55, 3.717, 15.792], [3.811, 2.979, 17.338], [10.726, 3.815, 17.616], [4.034, 8.567, 17.446], [7.468, 8.274, 17.39], [7.418, 4.564, 21.217], [3.57, 9.44, 13.532], [5.669, 8.516, 21.582], [4.078, 4.626, 16.098], [5.669, 7.148, 20.111], [7.707, 6.777, 16.003], [3.913, 3.314, 19.632], [7.417, 6.032, 19.823], [10.921, 3.314, 19.634], [10.917, 4.563, 21.22], [3.915, 0.785, 19.826], [9.276, 0.843, 15.981], [5.664, 3.267, 21.582], [2.17, 8.513, 21.583], [5.685, 7.41, 18.005], [10.916, 6.033, 19.827], [7.223, 1.255, 16.341], [2.169, 3.266, 21.594], [2.166, 0.456, 21.644], [9.167, 0.46, 21.643], [4.456, 1.501, 16.064], [9.164, 5.711, 21.641], [7.424, 3.312, 19.634], [5.668, 0.458, 21.636], [9.169, 2.094, 17.883], [5.668, 1.898, 20.11], [7.425, 8.562, 19.628], [8.958, 6.22, 11.671], [2.167, 7.148, 20.109], [2.166, 5.71, 21.641], [9.168, 7.15, 20.109], [3.988, 7.591, 13.745], [2.185, 4.392, 17.627], [2.66, 9.648, 11.107], [10.703, 0.099, 17.232], [0.557, 8.023, 15.559], [10.917, 9.81, 21.214], [10.992, 8.62, 17.426], [2.454, 9.765, 17.424], [8.417, 9.956, 13.609], [3.919, 6.034, 19.827], [7.42, 9.813, 21.213], [10.92, 8.562, 19.627], [5.35, 3.254, 13.155], [7.415, 3.096, 17.476], [9.248, 7.576, 18.029], [2.167, 1.901, 20.118], [9.169, 1.902, 20.116], [3.916, 9.809, 21.213], [9.172, 3.268, 21.593], [5.67, 9.713, 16.796], [10.784, 5.519, 16.408], [3.916, 4.562, 21.218], [7.421, 0.784, 19.824], [6.627, 9.659, 11.654], [5.669, 5.71, 21.644], [9.171, 8.516, 21.584], [7.266, 3.616, 13.717], [3.917, 8.561, 19.626], [2.146, 7.27, 17.916], [6.15, 5.502, 14.229], [9.073, 5.558, 16.233], [10.63, 0.241, 14.602], [8.283, 7.22, 13.552], [1.665, 0.55, 17.43], [5.423, 4.663, 15.373], [1.326, 8.973, 11.275], [10.18, 5.554, 10.315]]}, "run_times": ["melt and quench of 2 cells with the learned potential PET-MAD, 64 runs (152 atoms): 2,042 to 4,110 s each on 4 vCPUs (AMD EPYC, Intel Xeon).", "r²SCAN relaxation, 128 runs (152 atoms): 95 to 919 s each on 16 vCPUs (AMD EPYC, Intel Xeon).", "HSE06 single point, 4 runs (152 atoms): 384 to 696 s each on 16 vCPUs (AMD EPYC, Intel Xeon)."]}